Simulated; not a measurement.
{"series": "Added O atoms in amorphous In–Ga oxide (In:Ga = 1:1)", "what_changes": "the site", "about": "These values are gathered from the members' own records, and the series may have further members that aren't given here. A pair of members is compared in the methods that have both. The methods disagree on it if two put it in opposite orders, each by more than any stated margin, and it's otherwise too close to tell if one is within that margin. Signs are counted likewise. A percentage is null where the mean size is within the margin. Agreement between methods doesn't show that they're right.", "quantities": [{"quantity": "the barrier of the lowest hop found at charge −2 (the spare oxide ion moves on), in eV"}, {"quantity": "the barrier of the lowest hop found at charge 0 (the O–O bond passes to another pair of O), in eV"}, {"quantity": "the level (0/−2) from the conduction edge, in eV", "methods_and_checks": ["Plane-wave PAW DFT in our DFT code, in periodic amorphous cells of about 72 metal atoms that a learned potential quenched and r²SCAN relaxed. r²SCAN found the structures, and the hybrids are single points there. DD-PBE0 has 1/ε∞ of exact exchange, and HISS is a double range-separated hybrid. Each site is an O that was chosen at random, apart from its cell's others. \"HSE06, relaxed\" is no single point, but has each structure converged again in HSE06. At each charge DFT relaxed starting structures about the site. Where a first round of those gave a form of the wanted sort, with an even number of electrons, a learned potential proposed more. The lowest form of that sort was taken, which needn't be the lowest in the cell. Where hops were searched, it then settled, step by step, into any lower minimum that it reaches with its charge kept, either over less than 0.2 eV or, if that minimum is no hop away, by a way no higher than its lowest hop. The film wasn't annealed about it. At −2 the added O is an oxide ion like the rest, and is taken to be the one that is left over when all O are matched to the perfect film's sites by the least movement. At 0 two O are bonded, as a peroxide. The first starts lay within about 3.5 Å of the chosen O, and were followed wherever they relaxed to. The charge −1, which has one hole within 4.2 Å of the added O, was searched from their forms. A single hole counts as trapped if two atoms have at least 0.45 of its spin in r²SCAN, by Hirshfeld's moments. r²SCAN tends to spread a hole, and to distort the film too little about it. It may find none where a hybrid would, and the hybrids' single points may bind one too weakly. That, or a missed form, would make the correlation energy U too low. So a hole was also relaxed in HSE06 directly, with the metals pushed back from one O near the defect, and the spin set there. It began from r²SCAN's lowest minimum, or from the form with no hole, and r²SCAN's starts may include its result. In \"HSE06, relaxed\", levels and comparisons between sites take the lower of the two forms, unless that hole went over 4.2 Å away. Where it's over 0.1 eV the lower, those comparisons leave out the other methods' values that involve this charge, as a film's means always do. They leave out those values in every method where HSE06's hole didn't stay at the defect, and r²SCAN's lies over 0.2 eV above one that spread or went elsewhere. A formation energy has the Fermi level at the same method's conduction edge, counts O from ½O₂ at rest, and has Kumagai and Oba's correction for a charge's images. A level (q/q′) is the Fermi level at which those charges' lowest forms tie. Unless they say otherwise, levels are counted from the same method's conduction edge in the perfect cell, with its atoms at rest, so a positive one is in the band. The valence edge is that cell's highest filled level, and a level under it means that the holes would rather be in the band. Two charges' forms may lie at different places, and what is calculated from both then includes the energy of that move. A site that has no such form, as one that traps nothing, has no value. At 30 sites of ten such defects in three compositions, r²SCAN's search was repeated with up to twice the starts and other random shakes. Of their 55 forms, 51 kept their energy within 0.05 eV. The other four differed by 0.3 to 0.5 eV (20 to 35% of r²SCAN's mean gap), two each way, so a search can miss a lower form. In cells four times as large, relaxed again in r²SCAN at the lower cutoff and with no new search, 55 formation energies moved by 0.13 eV, and 39 levels by 0.12 (root mean squares; both about 9% of that gap). Those of charged added O, of two holes and of two trapped electrons moved by up to 0.5. At the same structures, 16 r²SCAN levels differed in VASP by 0.04 eV, and 47 formation energies by 0.08 (root mean squares; 3 and 6% of that gap). From each method's conduction edge, 27 two-electron levels of added O, and of N, F or Cl in an O's place, lay on average 0.60 eV higher in r²SCAN than in the RPA with G₀W₀'s edge, and 0.42 higher in HSE06 (20 and 14% of G₀W₀'s gap). DD-PBE0's and HISS's differed from the RPA's by 2 and 4% of it (root mean squares). No energy or level of this defect in an amorphous film was compared with a measurement, so those and their trends with composition are unchecked. We found no sound measured energy of a peroxide of In, Ga or Zn. In crystals, the enthalpies of making Li₂O₂, SrO₂ and BaO₂ from their metals' oxides and O₂ were compared with measured ones, at 298 K and with r²SCAN's harmonic modes. HSE06's were too high by 0.29 eV for each added O (a root mean square; 49% of their size), which misses our bar of 0.2 eV, DD-PBE0's by 49%, HISS's by 41% and r²SCAN's by 27%. HSE06's changes between metals were off by 17% of the measured changes, within our bar of 50%. HSE06's gap of amorphous InGaZnO₄ is 21% under measured ones, and DD-PBE0's and HISS's are 8 to 9% over."], "members": [{"member": "cell 1, site 124", "note": "Its charges' forms lie 2.2 Å apart. A form of it settled lower while its hops were searched.", "r²SCAN": -0.49}, {"member": "cell 1, site 140", "note": "Its charges' forms lie 4.9 Å apart.", "r²SCAN": -0.9}, {"member": "cell 2, site 133", "r²SCAN": -0.8}, {"member": "cell 2, site 170", "note": "Its charges' forms lie 6.9 Å apart.", "r²SCAN": -1.09}, {"member": "cell 3, site 111", "note": "Its charges' forms lie 4.3 Å apart.", "r²SCAN": -1.2}, {"member": "cell 3, site 149", "note": "Its charges' forms lie 4.6 Å apart.", "r²SCAN": -1.04}, {"member": "cell 4, site 131", "note": "Its charges' forms lie 6.0 Å apart.", "r²SCAN": -0.65}, {"member": "cell 4, site 163", "note": "Its charges' forms lie 6.8 Å apart.", "r²SCAN": -0.74}, {"member": "cell 5, site 122", "note": "Its charges' forms lie 6.7 Å apart. A form of it settled lower while its hops were searched.", "r²SCAN": -0.6}, {"member": "cell 5, site 125", "note": "Its defect led to a lower form of the cell. Its charges' forms lie 10.2 Å apart.", "r²SCAN": -1.06}, {"member": "cell 6, site 76", "note": "Its charges' forms lie 3.4 Å apart.", "r²SCAN": -0.58}, {"member": "cell 6, site 79", "note": "Its charges' forms lie 4.8 Å apart. A form of it settled lower while its hops were searched."}, {"member": "cell 7, site 116", "note": "Its charges' forms lie 6.1 Å apart. A form of it settled lower while its hops were searched.", "r²SCAN": -1.01}, {"member": "cell 7, site 87", "note": "Its charges' forms lie 6.9 Å apart.", "r²SCAN": -0.87}, {"member": "cell 8, site 169", "note": "Its charges' forms lie 6.6 Å apart. A form of it settled lower while its hops were searched.", "r²SCAN": -1.05}, {"member": "cell 8, site 73", "note": "Its charges' forms lie 5.8 Å apart. A form of it settled lower while its hops were searched.", "r²SCAN": -0.99}]}, {"quantity": "the level (0/−1) from the conduction edge, in eV", "methods_and_checks": ["Plane-wave PAW DFT in our DFT code, in periodic amorphous cells of about 72 metal atoms that a learned potential quenched and r²SCAN relaxed. r²SCAN found the structures, and the hybrids are single points there. DD-PBE0 has 1/ε∞ of exact exchange, and HISS is a double range-separated hybrid. Each site is an O that was chosen at random, apart from its cell's others. \"HSE06, relaxed\" is no single point, but has each structure converged again in HSE06. At each charge DFT relaxed starting structures about the site. Where a first round of those gave a form of the wanted sort, with an even number of electrons, a learned potential proposed more. The lowest form of that sort was taken, which needn't be the lowest in the cell. Where hops were searched, it then settled, step by step, into any lower minimum that it reaches with its charge kept, either over less than 0.2 eV or, if that minimum is no hop away, by a way no higher than its lowest hop. The film wasn't annealed about it. At −2 the added O is an oxide ion like the rest, and is taken to be the one that is left over when all O are matched to the perfect film's sites by the least movement. At 0 two O are bonded, as a peroxide. The first starts lay within about 3.5 Å of the chosen O, and were followed wherever they relaxed to. The charge −1, which has one hole within 4.2 Å of the added O, was searched from their forms. A single hole counts as trapped if two atoms have at least 0.45 of its spin in r²SCAN, by Hirshfeld's moments. r²SCAN tends to spread a hole, and to distort the film too little about it. It may find none where a hybrid would, and the hybrids' single points may bind one too weakly. That, or a missed form, would make the correlation energy U too low. So a hole was also relaxed in HSE06 directly, with the metals pushed back from one O near the defect, and the spin set there. It began from r²SCAN's lowest minimum, or from the form with no hole, and r²SCAN's starts may include its result. In \"HSE06, relaxed\", levels and comparisons between sites take the lower of the two forms, unless that hole went over 4.2 Å away. Where it's over 0.1 eV the lower, those comparisons leave out the other methods' values that involve this charge, as a film's means always do. They leave out those values in every method where HSE06's hole didn't stay at the defect, and r²SCAN's lies over 0.2 eV above one that spread or went elsewhere. A formation energy has the Fermi level at the same method's conduction edge, counts O from ½O₂ at rest, and has Kumagai and Oba's correction for a charge's images. A level (q/q′) is the Fermi level at which those charges' lowest forms tie. Unless they say otherwise, levels are counted from the same method's conduction edge in the perfect cell, with its atoms at rest, so a positive one is in the band. The valence edge is that cell's highest filled level, and a level under it means that the holes would rather be in the band. Two charges' forms may lie at different places, and what is calculated from both then includes the energy of that move. A site that has no such form, as one that traps nothing, has no value. At 30 sites of ten such defects in three compositions, r²SCAN's search was repeated with up to twice the starts and other random shakes. Of their 55 forms, 51 kept their energy within 0.05 eV. The other four differed by 0.3 to 0.5 eV (20 to 35% of r²SCAN's mean gap), two each way, so a search can miss a lower form. In cells four times as large, relaxed again in r²SCAN at the lower cutoff and with no new search, 55 formation energies moved by 0.13 eV, and 39 levels by 0.12 (root mean squares; both about 9% of that gap). Those of charged added O, of two holes and of two trapped electrons moved by up to 0.5. At the same structures, 16 r²SCAN levels differed in VASP by 0.04 eV, and 47 formation energies by 0.08 (root mean squares; 3 and 6% of that gap). From each method's conduction edge, 27 two-electron levels of added O, and of N, F or Cl in an O's place, lay on average 0.60 eV higher in r²SCAN than in the RPA with G₀W₀'s edge, and 0.42 higher in HSE06 (20 and 14% of G₀W₀'s gap). DD-PBE0's and HISS's differed from the RPA's by 2 and 4% of it (root mean squares). No energy or level of this defect in an amorphous film was compared with a measurement, so those and their trends with composition are unchecked. We found no sound measured energy of a peroxide of In, Ga or Zn. In crystals, the enthalpies of making Li₂O₂, SrO₂ and BaO₂ from their metals' oxides and O₂ were compared with measured ones, at 298 K and with r²SCAN's harmonic modes. HSE06's were too high by 0.29 eV for each added O (a root mean square; 49% of their size), which misses our bar of 0.2 eV, DD-PBE0's by 49%, HISS's by 41% and r²SCAN's by 27%. HSE06's changes between metals were off by 17% of the measured changes, within our bar of 50%. HSE06's gap of amorphous InGaZnO₄ is 21% under measured ones, and DD-PBE0's and HISS's are 8 to 9% over."], "members": [{"member": "cell 1, site 124", "note": "Its charges' forms lie 2.2 Å apart. A form of it settled lower while its hops were searched.", "r²SCAN": -0.18}, {"member": "cell 1, site 140", "note": "Its charges' forms lie 5.1 Å apart.", "r²SCAN": -0.88}, {"member": "cell 2, site 133", "r²SCAN": -0.7}, {"member": "cell 2, site 170", "note": "Its charges' forms lie 6.8 Å apart.", "r²SCAN": -0.76}, {"member": "cell 3, site 111", "note": "Its charges' forms lie 4.3 Å apart.", "r²SCAN": -1.33}, {"member": "cell 3, site 149", "note": "Its charges' forms lie 4.5 Å apart.", "r²SCAN": -1.01}, {"member": "cell 4, site 131", "note": "Its charges' forms lie 3.7 Å apart.", "r²SCAN": -0.66}, {"member": "cell 4, site 163", "note": "Its charges' forms lie 7.1 Å apart."}, {"member": "cell 5, site 122", "note": "Its charges' forms lie 2.7 Å apart. A form of it settled lower while its hops were searched.", "r²SCAN": -0.46}, {"member": "cell 5, site 125", "note": "Its defect led to a lower form of the cell. Its charges' forms lie 10.3 Å apart.", "r²SCAN": -1.22}, {"member": "cell 6, site 76", "r²SCAN": -0.55}, {"member": "cell 6, site 79", "note": "Its charges' forms lie 4.7 Å apart.", "r²SCAN": -0.57}, {"member": "cell 7, site 116", "note": "Its charges' forms lie 6.1 Å apart.", "r²SCAN": -0.6}, {"member": "cell 7, site 87", "note": "Its charges' forms lie 6.7 Å apart.", "r²SCAN": -0.94}, {"member": "cell 8, site 169", "note": "Its charges' forms lie 6.9 Å apart.", "r²SCAN": -0.88}, {"member": "cell 8, site 73", "note": "Its charges' forms lie 5.9 Å apart. A form of it settled lower while its hops were searched.", "r²SCAN": -0.75}], "agreement": {"margin": 0.05, "all methods": {"on_each_member's_sign": {"agree": 15, "disagree": 0}, "on_each_pair's_order": {"agree": 75, "disagree": 16, "too_close_to_tell": 14}}}}, {"quantity": "the level (−1/−2) from the conduction edge, in eV", "methods_and_checks": ["Plane-wave PAW DFT in our DFT code, in periodic amorphous cells of about 72 metal atoms that a learned potential quenched and r²SCAN relaxed. r²SCAN found the structures, and the hybrids are single points there. DD-PBE0 has 1/ε∞ of exact exchange, and HISS is a double range-separated hybrid. Each site is an O that was chosen at random, apart from its cell's others. \"HSE06, relaxed\" is no single point, but has each structure converged again in HSE06. At each charge DFT relaxed starting structures about the site. Where a first round of those gave a form of the wanted sort, with an even number of electrons, a learned potential proposed more. The lowest form of that sort was taken, which needn't be the lowest in the cell. Where hops were searched, it then settled, step by step, into any lower minimum that it reaches with its charge kept, either over less than 0.2 eV or, if that minimum is no hop away, by a way no higher than its lowest hop. The film wasn't annealed about it. At −2 the added O is an oxide ion like the rest, and is taken to be the one that is left over when all O are matched to the perfect film's sites by the least movement. At 0 two O are bonded, as a peroxide. The first starts lay within about 3.5 Å of the chosen O, and were followed wherever they relaxed to. The charge −1, which has one hole within 4.2 Å of the added O, was searched from their forms. A single hole counts as trapped if two atoms have at least 0.45 of its spin in r²SCAN, by Hirshfeld's moments. r²SCAN tends to spread a hole, and to distort the film too little about it. It may find none where a hybrid would, and the hybrids' single points may bind one too weakly. That, or a missed form, would make the correlation energy U too low. So a hole was also relaxed in HSE06 directly, with the metals pushed back from one O near the defect, and the spin set there. It began from r²SCAN's lowest minimum, or from the form with no hole, and r²SCAN's starts may include its result. In \"HSE06, relaxed\", levels and comparisons between sites take the lower of the two forms, unless that hole went over 4.2 Å away. Where it's over 0.1 eV the lower, those comparisons leave out the other methods' values that involve this charge, as a film's means always do. They leave out those values in every method where HSE06's hole didn't stay at the defect, and r²SCAN's lies over 0.2 eV above one that spread or went elsewhere. A formation energy has the Fermi level at the same method's conduction edge, counts O from ½O₂ at rest, and has Kumagai and Oba's correction for a charge's images. A level (q/q′) is the Fermi level at which those charges' lowest forms tie. Unless they say otherwise, levels are counted from the same method's conduction edge in the perfect cell, with its atoms at rest, so a positive one is in the band. The valence edge is that cell's highest filled level, and a level under it means that the holes would rather be in the band. Two charges' forms may lie at different places, and what is calculated from both then includes the energy of that move. A site that has no such form, as one that traps nothing, has no value. At 30 sites of ten such defects in three compositions, r²SCAN's search was repeated with up to twice the starts and other random shakes. Of their 55 forms, 51 kept their energy within 0.05 eV. The other four differed by 0.3 to 0.5 eV (20 to 35% of r²SCAN's mean gap), two each way, so a search can miss a lower form. In cells four times as large, relaxed again in r²SCAN at the lower cutoff and with no new search, 55 formation energies moved by 0.13 eV, and 39 levels by 0.12 (root mean squares; both about 9% of that gap). Those of charged added O, of two holes and of two trapped electrons moved by up to 0.5. At the same structures, 16 r²SCAN levels differed in VASP by 0.04 eV, and 47 formation energies by 0.08 (root mean squares; 3 and 6% of that gap). From each method's conduction edge, 27 two-electron levels of added O, and of N, F or Cl in an O's place, lay on average 0.60 eV higher in r²SCAN than in the RPA with G₀W₀'s edge, and 0.42 higher in HSE06 (20 and 14% of G₀W₀'s gap). DD-PBE0's and HISS's differed from the RPA's by 2 and 4% of it (root mean squares). No energy or level of this defect in an amorphous film was compared with a measurement, so those and their trends with composition are unchecked. We found no sound measured energy of a peroxide of In, Ga or Zn. In crystals, the enthalpies of making Li₂O₂, SrO₂ and BaO₂ from their metals' oxides and O₂ were compared with measured ones, at 298 K and with r²SCAN's harmonic modes. HSE06's were too high by 0.29 eV for each added O (a root mean square; 49% of their size), which misses our bar of 0.2 eV, DD-PBE0's by 49%, HISS's by 41% and r²SCAN's by 27%. HSE06's changes between metals were off by 17% of the measured changes, within our bar of 50%. HSE06's gap of amorphous InGaZnO₄ is 21% under measured ones, and DD-PBE0's and HISS's are 8 to 9% over."], "members": [{"member": "cell 1, site 124", "r²SCAN": -0.8}, {"member": "cell 1, site 140", "r²SCAN": -0.91}, {"member": "cell 2, site 133", "r²SCAN": -0.89}, {"member": "cell 2, site 170", "r²SCAN": -1.41}, {"member": "cell 3, site 111", "r²SCAN": -1.07}, {"member": "cell 3, site 149", "r²SCAN": -1.07}, {"member": "cell 4, site 131", "note": "Its charges' forms lie 3.1 Å apart.", "r²SCAN": -0.63}, {"member": "cell 4, site 163"}, {"member": "cell 5, site 122", "note": "Its charges' forms lie 6.9 Å apart.", "r²SCAN": -0.75}, {"member": "cell 5, site 125", "note": "Its defect led to a lower form of the cell.", "r²SCAN": -0.91}, {"member": "cell 6, site 76", "note": "Its charges' forms lie 4.1 Å apart.", "r²SCAN": -0.61}, {"member": "cell 6, site 79", "note": "A form of it settled lower while its hops were searched.", "r²SCAN": -1.27}, {"member": "cell 7, site 116", "note": "A form of it settled lower while its hops were searched.", "r²SCAN": -1.42}, {"member": "cell 7, site 87", "r²SCAN": -0.79}, {"member": "cell 8, site 169", "note": "A form of it settled lower while its hops were searched.", "r²SCAN": -1.23}, {"member": "cell 8, site 73", "r²SCAN": -1.23}], "agreement": {"margin": 0.05, "all methods": {"on_each_member's_sign": {"agree": 15, "disagree": 0}, "on_each_pair's_order": {"agree": 87, "disagree": 4, "too_close_to_tell": 14}}}}, {"quantity": "the level (0/−2) over the valence edge, in eV", "methods_and_checks": ["Plane-wave PAW DFT in our DFT code, in periodic amorphous cells of about 72 metal atoms that a learned potential quenched and r²SCAN relaxed. r²SCAN found the structures, and the hybrids are single points there. DD-PBE0 has 1/ε∞ of exact exchange, and HISS is a double range-separated hybrid. Each site is an O that was chosen at random, apart from its cell's others. \"HSE06, relaxed\" is no single point, but has each structure converged again in HSE06. At each charge DFT relaxed starting structures about the site. Where a first round of those gave a form of the wanted sort, with an even number of electrons, a learned potential proposed more. The lowest form of that sort was taken, which needn't be the lowest in the cell. Where hops were searched, it then settled, step by step, into any lower minimum that it reaches with its charge kept, either over less than 0.2 eV or, if that minimum is no hop away, by a way no higher than its lowest hop. The film wasn't annealed about it. At −2 the added O is an oxide ion like the rest, and is taken to be the one that is left over when all O are matched to the perfect film's sites by the least movement. At 0 two O are bonded, as a peroxide. The first starts lay within about 3.5 Å of the chosen O, and were followed wherever they relaxed to. The charge −1, which has one hole within 4.2 Å of the added O, was searched from their forms. A single hole counts as trapped if two atoms have at least 0.45 of its spin in r²SCAN, by Hirshfeld's moments. r²SCAN tends to spread a hole, and to distort the film too little about it. It may find none where a hybrid would, and the hybrids' single points may bind one too weakly. That, or a missed form, would make the correlation energy U too low. So a hole was also relaxed in HSE06 directly, with the metals pushed back from one O near the defect, and the spin set there. It began from r²SCAN's lowest minimum, or from the form with no hole, and r²SCAN's starts may include its result. In \"HSE06, relaxed\", levels and comparisons between sites take the lower of the two forms, unless that hole went over 4.2 Å away. Where it's over 0.1 eV the lower, those comparisons leave out the other methods' values that involve this charge, as a film's means always do. They leave out those values in every method where HSE06's hole didn't stay at the defect, and r²SCAN's lies over 0.2 eV above one that spread or went elsewhere. A formation energy has the Fermi level at the same method's conduction edge, counts O from ½O₂ at rest, and has Kumagai and Oba's correction for a charge's images. A level (q/q′) is the Fermi level at which those charges' lowest forms tie. Unless they say otherwise, levels are counted from the same method's conduction edge in the perfect cell, with its atoms at rest, so a positive one is in the band. The valence edge is that cell's highest filled level, and a level under it means that the holes would rather be in the band. Two charges' forms may lie at different places, and what is calculated from both then includes the energy of that move. A site that has no such form, as one that traps nothing, has no value. At 30 sites of ten such defects in three compositions, r²SCAN's search was repeated with up to twice the starts and other random shakes. Of their 55 forms, 51 kept their energy within 0.05 eV. The other four differed by 0.3 to 0.5 eV (20 to 35% of r²SCAN's mean gap), two each way, so a search can miss a lower form. In cells four times as large, relaxed again in r²SCAN at the lower cutoff and with no new search, 55 formation energies moved by 0.13 eV, and 39 levels by 0.12 (root mean squares; both about 9% of that gap). Those of charged added O, of two holes and of two trapped electrons moved by up to 0.5. At the same structures, 16 r²SCAN levels differed in VASP by 0.04 eV, and 47 formation energies by 0.08 (root mean squares; 3 and 6% of that gap). From each method's conduction edge, 27 two-electron levels of added O, and of N, F or Cl in an O's place, lay on average 0.60 eV higher in r²SCAN than in the RPA with G₀W₀'s edge, and 0.42 higher in HSE06 (20 and 14% of G₀W₀'s gap). DD-PBE0's and HISS's differed from the RPA's by 2 and 4% of it (root mean squares). No energy or level of this defect in an amorphous film was compared with a measurement, so those and their trends with composition are unchecked. We found no sound measured energy of a peroxide of In, Ga or Zn. In crystals, the enthalpies of making Li₂O₂, SrO₂ and BaO₂ from their metals' oxides and O₂ were compared with measured ones, at 298 K and with r²SCAN's harmonic modes. HSE06's were too high by 0.29 eV for each added O (a root mean square; 49% of their size), which misses our bar of 0.2 eV, DD-PBE0's by 49%, HISS's by 41% and r²SCAN's by 27%. HSE06's changes between metals were off by 17% of the measured changes, within our bar of 50%. HSE06's gap of amorphous InGaZnO₄ is 21% under measured ones, and DD-PBE0's and HISS's are 8 to 9% over."], "members": [{"member": "cell 1, site 124", "note": "Its charges' forms lie 2.2 Å apart. A form of it settled lower while its hops were searched.", "r²SCAN": 1.11}, {"member": "cell 1, site 140", "note": "Its charges' forms lie 4.9 Å apart.", "r²SCAN": 0.7}, {"member": "cell 2, site 133", "r²SCAN": 0.77}, {"member": "cell 2, site 170", "note": "Its charges' forms lie 6.9 Å apart.", "r²SCAN": 0.48}, {"member": "cell 3, site 111", "note": "Its charges' forms lie 4.3 Å apart.", "r²SCAN": 0.55}, {"member": "cell 3, site 149", "note": "Its charges' forms lie 4.6 Å apart.", "r²SCAN": 0.71}, {"member": "cell 4, site 131", "note": "Its charges' forms lie 6.0 Å apart.", "r²SCAN": 0.77}, {"member": "cell 4, site 163", "note": "Its charges' forms lie 6.8 Å apart.", "r²SCAN": 0.68}, {"member": "cell 5, site 122", "note": "Its charges' forms lie 6.7 Å apart. A form of it settled lower while its hops were searched."}, {"member": "cell 5, site 125", "note": "Its defect led to a lower form of the cell. Its charges' forms lie 10.2 Å apart.", "r²SCAN": 0.45}, {"member": "cell 6, site 76", "note": "Its charges' forms lie 3.4 Å apart.", "r²SCAN": 1.22}, {"member": "cell 6, site 79", "note": "Its charges' forms lie 4.8 Å apart. A form of it settled lower while its hops were searched.", "r²SCAN": 0.88}, {"member": "cell 7, site 116", "note": "Its charges' forms lie 6.1 Å apart. A form of it settled lower while its hops were searched.", "r²SCAN": 0.73}, {"member": "cell 7, site 87", "note": "Its charges' forms lie 6.9 Å apart.", "r²SCAN": 0.87}, {"member": "cell 8, site 169", "note": "Its charges' forms lie 6.6 Å apart. A form of it settled lower while its hops were searched.", "r²SCAN": 0.42}, {"member": "cell 8, site 73", "note": "Its charges' forms lie 5.8 Å apart. A form of it settled lower while its hops were searched.", "r²SCAN": 0.49}]}, {"quantity": "the level (0/−1) over the valence edge, in eV", "methods_and_checks": ["Plane-wave PAW DFT in our DFT code, in periodic amorphous cells of about 72 metal atoms that a learned potential quenched and r²SCAN relaxed. r²SCAN found the structures, and the hybrids are single points there. DD-PBE0 has 1/ε∞ of exact exchange, and HISS is a double range-separated hybrid. Each site is an O that was chosen at random, apart from its cell's others. \"HSE06, relaxed\" is no single point, but has each structure converged again in HSE06. At each charge DFT relaxed starting structures about the site. Where a first round of those gave a form of the wanted sort, with an even number of electrons, a learned potential proposed more. The lowest form of that sort was taken, which needn't be the lowest in the cell. Where hops were searched, it then settled, step by step, into any lower minimum that it reaches with its charge kept, either over less than 0.2 eV or, if that minimum is no hop away, by a way no higher than its lowest hop. The film wasn't annealed about it. At −2 the added O is an oxide ion like the rest, and is taken to be the one that is left over when all O are matched to the perfect film's sites by the least movement. At 0 two O are bonded, as a peroxide. The first starts lay within about 3.5 Å of the chosen O, and were followed wherever they relaxed to. The charge −1, which has one hole within 4.2 Å of the added O, was searched from their forms. A single hole counts as trapped if two atoms have at least 0.45 of its spin in r²SCAN, by Hirshfeld's moments. r²SCAN tends to spread a hole, and to distort the film too little about it. It may find none where a hybrid would, and the hybrids' single points may bind one too weakly. That, or a missed form, would make the correlation energy U too low. So a hole was also relaxed in HSE06 directly, with the metals pushed back from one O near the defect, and the spin set there. It began from r²SCAN's lowest minimum, or from the form with no hole, and r²SCAN's starts may include its result. In \"HSE06, relaxed\", levels and comparisons between sites take the lower of the two forms, unless that hole went over 4.2 Å away. Where it's over 0.1 eV the lower, those comparisons leave out the other methods' values that involve this charge, as a film's means always do. They leave out those values in every method where HSE06's hole didn't stay at the defect, and r²SCAN's lies over 0.2 eV above one that spread or went elsewhere. A formation energy has the Fermi level at the same method's conduction edge, counts O from ½O₂ at rest, and has Kumagai and Oba's correction for a charge's images. A level (q/q′) is the Fermi level at which those charges' lowest forms tie. Unless they say otherwise, levels are counted from the same method's conduction edge in the perfect cell, with its atoms at rest, so a positive one is in the band. The valence edge is that cell's highest filled level, and a level under it means that the holes would rather be in the band. Two charges' forms may lie at different places, and what is calculated from both then includes the energy of that move. A site that has no such form, as one that traps nothing, has no value. At 30 sites of ten such defects in three compositions, r²SCAN's search was repeated with up to twice the starts and other random shakes. Of their 55 forms, 51 kept their energy within 0.05 eV. The other four differed by 0.3 to 0.5 eV (20 to 35% of r²SCAN's mean gap), two each way, so a search can miss a lower form. In cells four times as large, relaxed again in r²SCAN at the lower cutoff and with no new search, 55 formation energies moved by 0.13 eV, and 39 levels by 0.12 (root mean squares; both about 9% of that gap). Those of charged added O, of two holes and of two trapped electrons moved by up to 0.5. At the same structures, 16 r²SCAN levels differed in VASP by 0.04 eV, and 47 formation energies by 0.08 (root mean squares; 3 and 6% of that gap). From each method's conduction edge, 27 two-electron levels of added O, and of N, F or Cl in an O's place, lay on average 0.60 eV higher in r²SCAN than in the RPA with G₀W₀'s edge, and 0.42 higher in HSE06 (20 and 14% of G₀W₀'s gap). DD-PBE0's and HISS's differed from the RPA's by 2 and 4% of it (root mean squares). No energy or level of this defect in an amorphous film was compared with a measurement, so those and their trends with composition are unchecked. We found no sound measured energy of a peroxide of In, Ga or Zn. In crystals, the enthalpies of making Li₂O₂, SrO₂ and BaO₂ from their metals' oxides and O₂ were compared with measured ones, at 298 K and with r²SCAN's harmonic modes. HSE06's were too high by 0.29 eV for each added O (a root mean square; 49% of their size), which misses our bar of 0.2 eV, DD-PBE0's by 49%, HISS's by 41% and r²SCAN's by 27%. HSE06's changes between metals were off by 17% of the measured changes, within our bar of 50%. HSE06's gap of amorphous InGaZnO₄ is 21% under measured ones, and DD-PBE0's and HISS's are 8 to 9% over."], "members": [{"member": "cell 1, site 124", "note": "Its charges' forms lie 2.2 Å apart. A form of it settled lower while its hops were searched.", "r²SCAN": 1.42}, {"member": "cell 1, site 140", "note": "Its charges' forms lie 5.1 Å apart.", "r²SCAN": 0.72}, {"member": "cell 2, site 133", "r²SCAN": 0.86}, {"member": "cell 2, site 170", "note": "Its charges' forms lie 6.8 Å apart.", "r²SCAN": 0.81}, {"member": "cell 3, site 111", "note": "Its charges' forms lie 4.3 Å apart.", "r²SCAN": 0.41}, {"member": "cell 3, site 149", "note": "Its charges' forms lie 4.5 Å apart.", "r²SCAN": 0.74}, {"member": "cell 4, site 131", "note": "Its charges' forms lie 3.7 Å apart.", "r²SCAN": 0.76}, {"member": "cell 4, site 163", "note": "Its charges' forms lie 7.1 Å apart."}, {"member": "cell 5, site 122", "note": "Its charges' forms lie 2.7 Å apart. A form of it settled lower while its hops were searched.", "r²SCAN": 1.07}, {"member": "cell 5, site 125", "note": "Its defect led to a lower form of the cell. Its charges' forms lie 10.3 Å apart.", "r²SCAN": 0.3}, {"member": "cell 6, site 76", "r²SCAN": 1.25}, {"member": "cell 6, site 79", "note": "Its charges' forms lie 4.7 Å apart.", "r²SCAN": 1.23}, {"member": "cell 7, site 116", "note": "Its charges' forms lie 6.1 Å apart.", "r²SCAN": 1.14}, {"member": "cell 7, site 87", "note": "Its charges' forms lie 6.7 Å apart.", "r²SCAN": 0.8}, {"member": "cell 8, site 169", "note": "Its charges' forms lie 6.9 Å apart.", "r²SCAN": 0.59}, {"member": "cell 8, site 73", "note": "Its charges' forms lie 5.9 Å apart. A form of it settled lower while its hops were searched.", "r²SCAN": 0.72}], "agreement": {"margin": 0.05, "all methods": {"on_each_member's_sign": {"agree": 15, "disagree": 0}, "on_each_pair's_order": {"agree": 69, "disagree": 15, "too_close_to_tell": 21}}}}, {"quantity": "the level (−1/−2) over the valence edge, in eV", "methods_and_checks": ["Plane-wave PAW DFT in our DFT code, in periodic amorphous cells of about 72 metal atoms that a learned potential quenched and r²SCAN relaxed. r²SCAN found the structures, and the hybrids are single points there. DD-PBE0 has 1/ε∞ of exact exchange, and HISS is a double range-separated hybrid. Each site is an O that was chosen at random, apart from its cell's others. \"HSE06, relaxed\" is no single point, but has each structure converged again in HSE06. At each charge DFT relaxed starting structures about the site. Where a first round of those gave a form of the wanted sort, with an even number of electrons, a learned potential proposed more. The lowest form of that sort was taken, which needn't be the lowest in the cell. Where hops were searched, it then settled, step by step, into any lower minimum that it reaches with its charge kept, either over less than 0.2 eV or, if that minimum is no hop away, by a way no higher than its lowest hop. The film wasn't annealed about it. At −2 the added O is an oxide ion like the rest, and is taken to be the one that is left over when all O are matched to the perfect film's sites by the least movement. At 0 two O are bonded, as a peroxide. The first starts lay within about 3.5 Å of the chosen O, and were followed wherever they relaxed to. The charge −1, which has one hole within 4.2 Å of the added O, was searched from their forms. A single hole counts as trapped if two atoms have at least 0.45 of its spin in r²SCAN, by Hirshfeld's moments. r²SCAN tends to spread a hole, and to distort the film too little about it. It may find none where a hybrid would, and the hybrids' single points may bind one too weakly. That, or a missed form, would make the correlation energy U too low. So a hole was also relaxed in HSE06 directly, with the metals pushed back from one O near the defect, and the spin set there. It began from r²SCAN's lowest minimum, or from the form with no hole, and r²SCAN's starts may include its result. In \"HSE06, relaxed\", levels and comparisons between sites take the lower of the two forms, unless that hole went over 4.2 Å away. Where it's over 0.1 eV the lower, those comparisons leave out the other methods' values that involve this charge, as a film's means always do. They leave out those values in every method where HSE06's hole didn't stay at the defect, and r²SCAN's lies over 0.2 eV above one that spread or went elsewhere. A formation energy has the Fermi level at the same method's conduction edge, counts O from ½O₂ at rest, and has Kumagai and Oba's correction for a charge's images. A level (q/q′) is the Fermi level at which those charges' lowest forms tie. Unless they say otherwise, levels are counted from the same method's conduction edge in the perfect cell, with its atoms at rest, so a positive one is in the band. The valence edge is that cell's highest filled level, and a level under it means that the holes would rather be in the band. Two charges' forms may lie at different places, and what is calculated from both then includes the energy of that move. A site that has no such form, as one that traps nothing, has no value. At 30 sites of ten such defects in three compositions, r²SCAN's search was repeated with up to twice the starts and other random shakes. Of their 55 forms, 51 kept their energy within 0.05 eV. The other four differed by 0.3 to 0.5 eV (20 to 35% of r²SCAN's mean gap), two each way, so a search can miss a lower form. In cells four times as large, relaxed again in r²SCAN at the lower cutoff and with no new search, 55 formation energies moved by 0.13 eV, and 39 levels by 0.12 (root mean squares; both about 9% of that gap). Those of charged added O, of two holes and of two trapped electrons moved by up to 0.5. At the same structures, 16 r²SCAN levels differed in VASP by 0.04 eV, and 47 formation energies by 0.08 (root mean squares; 3 and 6% of that gap). From each method's conduction edge, 27 two-electron levels of added O, and of N, F or Cl in an O's place, lay on average 0.60 eV higher in r²SCAN than in the RPA with G₀W₀'s edge, and 0.42 higher in HSE06 (20 and 14% of G₀W₀'s gap). DD-PBE0's and HISS's differed from the RPA's by 2 and 4% of it (root mean squares). No energy or level of this defect in an amorphous film was compared with a measurement, so those and their trends with composition are unchecked. We found no sound measured energy of a peroxide of In, Ga or Zn. In crystals, the enthalpies of making Li₂O₂, SrO₂ and BaO₂ from their metals' oxides and O₂ were compared with measured ones, at 298 K and with r²SCAN's harmonic modes. HSE06's were too high by 0.29 eV for each added O (a root mean square; 49% of their size), which misses our bar of 0.2 eV, DD-PBE0's by 49%, HISS's by 41% and r²SCAN's by 27%. HSE06's changes between metals were off by 17% of the measured changes, within our bar of 50%. HSE06's gap of amorphous InGaZnO₄ is 21% under measured ones, and DD-PBE0's and HISS's are 8 to 9% over."], "members": [{"member": "cell 1, site 124", "r²SCAN": 0.8}, {"member": "cell 1, site 140", "r²SCAN": 0.69}, {"member": "cell 2, site 133", "r²SCAN": 0.68}, {"member": "cell 2, site 170", "r²SCAN": 0.16}, {"member": "cell 3, site 111", "r²SCAN": 0.68}, {"member": "cell 3, site 149", "r²SCAN": 0.68}, {"member": "cell 4, site 131", "note": "Its charges' forms lie 3.1 Å apart.", "r²SCAN": 0.79}, {"member": "cell 4, site 163"}, {"member": "cell 5, site 122", "note": "Its charges' forms lie 6.9 Å apart.", "r²SCAN": 0.79}, {"member": "cell 5, site 125", "note": "Its defect led to a lower form of the cell.", "r²SCAN": 0.61}, {"member": "cell 6, site 76", "note": "Its charges' forms lie 4.1 Å apart.", "r²SCAN": 1.19}, {"member": "cell 6, site 79", "note": "A form of it settled lower while its hops were searched.", "r²SCAN": 0.53}, {"member": "cell 7, site 116", "note": "A form of it settled lower while its hops were searched.", "r²SCAN": 0.32}, {"member": "cell 7, site 87", "r²SCAN": 0.95}, {"member": "cell 8, site 169", "note": "A form of it settled lower while its hops were searched.", "r²SCAN": 0.25}, {"member": "cell 8, site 73", "r²SCAN": 0.25}], "agreement": {"margin": 0.05, "all methods": {"on_each_member's_sign": {"agree": 15, "disagree": 0}, "on_each_pair's_order": {"agree": 78, "disagree": 6, "too_close_to_tell": 21}}}}, {"quantity": "the correlation energy U, which is the second electron's level less the first's, in eV", "methods_and_checks": ["Plane-wave PAW DFT in our DFT code, in periodic amorphous cells of about 72 metal atoms that a learned potential quenched and r²SCAN relaxed. r²SCAN found the structures, and the hybrids are single points there. DD-PBE0 has 1/ε∞ of exact exchange, and HISS is a double range-separated hybrid. Each site is an O that was chosen at random, apart from its cell's others. \"HSE06, relaxed\" is no single point, but has each structure converged again in HSE06. At each charge DFT relaxed starting structures about the site. Where a first round of those gave a form of the wanted sort, with an even number of electrons, a learned potential proposed more. The lowest form of that sort was taken, which needn't be the lowest in the cell. Where hops were searched, it then settled, step by step, into any lower minimum that it reaches with its charge kept, either over less than 0.2 eV or, if that minimum is no hop away, by a way no higher than its lowest hop. The film wasn't annealed about it. At −2 the added O is an oxide ion like the rest, and is taken to be the one that is left over when all O are matched to the perfect film's sites by the least movement. At 0 two O are bonded, as a peroxide. The first starts lay within about 3.5 Å of the chosen O, and were followed wherever they relaxed to. The charge −1, which has one hole within 4.2 Å of the added O, was searched from their forms. A single hole counts as trapped if two atoms have at least 0.45 of its spin in r²SCAN, by Hirshfeld's moments. r²SCAN tends to spread a hole, and to distort the film too little about it. It may find none where a hybrid would, and the hybrids' single points may bind one too weakly. That, or a missed form, would make the correlation energy U too low. So a hole was also relaxed in HSE06 directly, with the metals pushed back from one O near the defect, and the spin set there. It began from r²SCAN's lowest minimum, or from the form with no hole, and r²SCAN's starts may include its result. In \"HSE06, relaxed\", levels and comparisons between sites take the lower of the two forms, unless that hole went over 4.2 Å away. Where it's over 0.1 eV the lower, those comparisons leave out the other methods' values that involve this charge, as a film's means always do. They leave out those values in every method where HSE06's hole didn't stay at the defect, and r²SCAN's lies over 0.2 eV above one that spread or went elsewhere. A formation energy has the Fermi level at the same method's conduction edge, counts O from ½O₂ at rest, and has Kumagai and Oba's correction for a charge's images. A level (q/q′) is the Fermi level at which those charges' lowest forms tie. Unless they say otherwise, levels are counted from the same method's conduction edge in the perfect cell, with its atoms at rest, so a positive one is in the band. The valence edge is that cell's highest filled level, and a level under it means that the holes would rather be in the band. Two charges' forms may lie at different places, and what is calculated from both then includes the energy of that move. A site that has no such form, as one that traps nothing, has no value. At 30 sites of ten such defects in three compositions, r²SCAN's search was repeated with up to twice the starts and other random shakes. Of their 55 forms, 51 kept their energy within 0.05 eV. The other four differed by 0.3 to 0.5 eV (20 to 35% of r²SCAN's mean gap), two each way, so a search can miss a lower form. In cells four times as large, relaxed again in r²SCAN at the lower cutoff and with no new search, 55 formation energies moved by 0.13 eV, and 39 levels by 0.12 (root mean squares; both about 9% of that gap). Those of charged added O, of two holes and of two trapped electrons moved by up to 0.5. At the same structures, 16 r²SCAN levels differed in VASP by 0.04 eV, and 47 formation energies by 0.08 (root mean squares; 3 and 6% of that gap). From each method's conduction edge, 27 two-electron levels of added O, and of N, F or Cl in an O's place, lay on average 0.60 eV higher in r²SCAN than in the RPA with G₀W₀'s edge, and 0.42 higher in HSE06 (20 and 14% of G₀W₀'s gap). DD-PBE0's and HISS's differed from the RPA's by 2 and 4% of it (root mean squares). No energy or level of this defect in an amorphous film was compared with a measurement, so those and their trends with composition are unchecked. We found no sound measured energy of a peroxide of In, Ga or Zn. In crystals, the enthalpies of making Li₂O₂, SrO₂ and BaO₂ from their metals' oxides and O₂ were compared with measured ones, at 298 K and with r²SCAN's harmonic modes. HSE06's were too high by 0.29 eV for each added O (a root mean square; 49% of their size), which misses our bar of 0.2 eV, DD-PBE0's by 49%, HISS's by 41% and r²SCAN's by 27%. HSE06's changes between metals were off by 17% of the measured changes, within our bar of 50%. HSE06's gap of amorphous InGaZnO₄ is 21% under measured ones, and DD-PBE0's and HISS's are 8 to 9% over."], "members": [{"member": "cell 1, site 124", "note": "Its charges' forms lie up to 2.2 Å apart. A form of it settled lower while its hops were searched.", "r²SCAN": -0.63}, {"member": "cell 1, site 140", "note": "Its charges' forms lie up to 5.1 Å apart.", "r²SCAN": -0.02}, {"member": "cell 2, site 133", "r²SCAN": -0.19}, {"member": "cell 2, site 170", "note": "Its charges' forms lie up to 6.9 Å apart.", "r²SCAN": -0.65}, {"member": "cell 3, site 111", "note": "Its charges' forms lie up to 4.3 Å apart.", "r²SCAN": 0.26}, {"member": "cell 3, site 149", "note": "Its charges' forms lie up to 4.6 Å apart.", "r²SCAN": -0.06}, {"member": "cell 4, site 131", "note": "Its charges' forms lie up to 6.0 Å apart.", "r²SCAN": 0.04}, {"member": "cell 4, site 163", "note": "Its charges' forms lie up to 7.1 Å apart."}, {"member": "cell 5, site 122", "note": "Its charges' forms lie up to 6.9 Å apart. A form of it settled lower while its hops were searched.", "r²SCAN": -0.29}, {"member": "cell 5, site 125", "note": "Its defect led to a lower form of the cell. Its charges' forms lie up to 10.3 Å apart.", "r²SCAN": 0.31}, {"member": "cell 6, site 76", "note": "Its charges' forms lie up to 4.1 Å apart.", "r²SCAN": -0.06}, {"member": "cell 6, site 79", "note": "Its charges' forms lie up to 4.8 Å apart. A form of it settled lower while its hops were searched.", "r²SCAN": -0.71}, {"member": "cell 7, site 116", "note": "Its charges' forms lie up to 6.1 Å apart. A form of it settled lower while its hops were searched.", "r²SCAN": -0.83}, {"member": "cell 7, site 87", "note": "Its charges' forms lie up to 6.9 Å apart.", "r²SCAN": 0.14}, {"member": "cell 8, site 169", "note": "Its charges' forms lie up to 6.9 Å apart. A form of it settled lower while its hops were searched.", "r²SCAN": -0.34}, {"member": "cell 8, site 73", "note": "Its charges' forms lie up to 5.9 Å apart. A form of it settled lower while its hops were searched.", "r²SCAN": -0.47}]}, {"quantity": "the formation energy at charge 0, in eV", "methods_and_checks": ["Plane-wave PAW DFT in our DFT code, in periodic amorphous cells of about 72 metal atoms that a learned potential quenched and r²SCAN relaxed. r²SCAN found the structures, and the hybrids are single points there. DD-PBE0 has 1/ε∞ of exact exchange, and HISS is a double range-separated hybrid. Each site is an O that was chosen at random, apart from its cell's others. \"HSE06, relaxed\" is no single point, but has each structure converged again in HSE06. At each charge DFT relaxed starting structures about the site. Where a first round of those gave a form of the wanted sort, with an even number of electrons, a learned potential proposed more. The lowest form of that sort was taken, which needn't be the lowest in the cell. Where hops were searched, it then settled, step by step, into any lower minimum that it reaches with its charge kept, either over less than 0.2 eV or, if that minimum is no hop away, by a way no higher than its lowest hop. The film wasn't annealed about it. At −2 the added O is an oxide ion like the rest, and is taken to be the one that is left over when all O are matched to the perfect film's sites by the least movement. At 0 two O are bonded, as a peroxide. The first starts lay within about 3.5 Å of the chosen O, and were followed wherever they relaxed to. The charge −1, which has one hole within 4.2 Å of the added O, was searched from their forms. A single hole counts as trapped if two atoms have at least 0.45 of its spin in r²SCAN, by Hirshfeld's moments. r²SCAN tends to spread a hole, and to distort the film too little about it. It may find none where a hybrid would, and the hybrids' single points may bind one too weakly. That, or a missed form, would make the correlation energy U too low. So a hole was also relaxed in HSE06 directly, with the metals pushed back from one O near the defect, and the spin set there. It began from r²SCAN's lowest minimum, or from the form with no hole, and r²SCAN's starts may include its result. In \"HSE06, relaxed\", levels and comparisons between sites take the lower of the two forms, unless that hole went over 4.2 Å away. Where it's over 0.1 eV the lower, those comparisons leave out the other methods' values that involve this charge, as a film's means always do. They leave out those values in every method where HSE06's hole didn't stay at the defect, and r²SCAN's lies over 0.2 eV above one that spread or went elsewhere. A formation energy has the Fermi level at the same method's conduction edge, counts O from ½O₂ at rest, and has Kumagai and Oba's correction for a charge's images. A level (q/q′) is the Fermi level at which those charges' lowest forms tie. Unless they say otherwise, levels are counted from the same method's conduction edge in the perfect cell, with its atoms at rest, so a positive one is in the band. The valence edge is that cell's highest filled level, and a level under it means that the holes would rather be in the band. Two charges' forms may lie at different places, and what is calculated from both then includes the energy of that move. A site that has no such form, as one that traps nothing, has no value. At 30 sites of ten such defects in three compositions, r²SCAN's search was repeated with up to twice the starts and other random shakes. Of their 55 forms, 51 kept their energy within 0.05 eV. The other four differed by 0.3 to 0.5 eV (20 to 35% of r²SCAN's mean gap), two each way, so a search can miss a lower form. In cells four times as large, relaxed again in r²SCAN at the lower cutoff and with no new search, 55 formation energies moved by 0.13 eV, and 39 levels by 0.12 (root mean squares; both about 9% of that gap). Those of charged added O, of two holes and of two trapped electrons moved by up to 0.5. At the same structures, 16 r²SCAN levels differed in VASP by 0.04 eV, and 47 formation energies by 0.08 (root mean squares; 3 and 6% of that gap). From each method's conduction edge, 27 two-electron levels of added O, and of N, F or Cl in an O's place, lay on average 0.60 eV higher in r²SCAN than in the RPA with G₀W₀'s edge, and 0.42 higher in HSE06 (20 and 14% of G₀W₀'s gap). DD-PBE0's and HISS's differed from the RPA's by 2 and 4% of it (root mean squares). No energy or level of this defect in an amorphous film was compared with a measurement, so those and their trends with composition are unchecked. We found no sound measured energy of a peroxide of In, Ga or Zn. In crystals, the enthalpies of making Li₂O₂, SrO₂ and BaO₂ from their metals' oxides and O₂ were compared with measured ones, at 298 K and with r²SCAN's harmonic modes. HSE06's were too high by 0.29 eV for each added O (a root mean square; 49% of their size), which misses our bar of 0.2 eV, DD-PBE0's by 49%, HISS's by 41% and r²SCAN's by 27%. HSE06's changes between metals were off by 17% of the measured changes, within our bar of 50%. HSE06's gap of amorphous InGaZnO₄ is 21% under measured ones, and DD-PBE0's and HISS's are 8 to 9% over."], "members": [{"member": "cell 1, site 124", "note": "A form of it settled lower while its hops were searched.", "r²SCAN": 0.67}, {"member": "cell 1, site 140", "r²SCAN": 1.23}, {"member": "cell 2, site 133", "r²SCAN": 0.91}, {"member": "cell 2, site 170", "r²SCAN": 0.97}, {"member": "cell 3, site 111", "r²SCAN": 1.03}, {"member": "cell 3, site 149", "r²SCAN": 0.71}, {"member": "cell 4, site 131", "r²SCAN": 0.99}, {"member": "cell 4, site 163", "r²SCAN": 0.66}, {"member": "cell 5, site 122", "note": "A form of it settled lower while its hops were searched.", "r²SCAN": 0.91}, {"member": "cell 5, site 125", "note": "Its defect led to a lower form of the cell.", "r²SCAN": 1.23}, {"member": "cell 6, site 76", "r²SCAN": 1.02}, {"member": "cell 6, site 79", "r²SCAN": 0.91}, {"member": "cell 7, site 116", "r²SCAN": 0.76}, {"member": "cell 7, site 87", "r²SCAN": 0.78}, {"member": "cell 8, site 169", "r²SCAN": 1.0}, {"member": "cell 8, site 73", "note": "A form of it settled lower while its hops were searched.", "r²SCAN": 0.88}]}, {"quantity": "the formation energy at charge −1, in eV", "methods_and_checks": ["Plane-wave PAW DFT in our DFT code, in periodic amorphous cells of about 72 metal atoms that a learned potential quenched and r²SCAN relaxed. r²SCAN found the structures, and the hybrids are single points there. DD-PBE0 has 1/ε∞ of exact exchange, and HISS is a double range-separated hybrid. Each site is an O that was chosen at random, apart from its cell's others. \"HSE06, relaxed\" is no single point, but has each structure converged again in HSE06. At each charge DFT relaxed starting structures about the site. Where a first round of those gave a form of the wanted sort, with an even number of electrons, a learned potential proposed more. The lowest form of that sort was taken, which needn't be the lowest in the cell. Where hops were searched, it then settled, step by step, into any lower minimum that it reaches with its charge kept, either over less than 0.2 eV or, if that minimum is no hop away, by a way no higher than its lowest hop. The film wasn't annealed about it. At −2 the added O is an oxide ion like the rest, and is taken to be the one that is left over when all O are matched to the perfect film's sites by the least movement. At 0 two O are bonded, as a peroxide. The first starts lay within about 3.5 Å of the chosen O, and were followed wherever they relaxed to. The charge −1, which has one hole within 4.2 Å of the added O, was searched from their forms. A single hole counts as trapped if two atoms have at least 0.45 of its spin in r²SCAN, by Hirshfeld's moments. r²SCAN tends to spread a hole, and to distort the film too little about it. It may find none where a hybrid would, and the hybrids' single points may bind one too weakly. That, or a missed form, would make the correlation energy U too low. So a hole was also relaxed in HSE06 directly, with the metals pushed back from one O near the defect, and the spin set there. It began from r²SCAN's lowest minimum, or from the form with no hole, and r²SCAN's starts may include its result. In \"HSE06, relaxed\", levels and comparisons between sites take the lower of the two forms, unless that hole went over 4.2 Å away. Where it's over 0.1 eV the lower, those comparisons leave out the other methods' values that involve this charge, as a film's means always do. They leave out those values in every method where HSE06's hole didn't stay at the defect, and r²SCAN's lies over 0.2 eV above one that spread or went elsewhere. A formation energy has the Fermi level at the same method's conduction edge, counts O from ½O₂ at rest, and has Kumagai and Oba's correction for a charge's images. A level (q/q′) is the Fermi level at which those charges' lowest forms tie. Unless they say otherwise, levels are counted from the same method's conduction edge in the perfect cell, with its atoms at rest, so a positive one is in the band. The valence edge is that cell's highest filled level, and a level under it means that the holes would rather be in the band. Two charges' forms may lie at different places, and what is calculated from both then includes the energy of that move. A site that has no such form, as one that traps nothing, has no value. At 30 sites of ten such defects in three compositions, r²SCAN's search was repeated with up to twice the starts and other random shakes. Of their 55 forms, 51 kept their energy within 0.05 eV. The other four differed by 0.3 to 0.5 eV (20 to 35% of r²SCAN's mean gap), two each way, so a search can miss a lower form. In cells four times as large, relaxed again in r²SCAN at the lower cutoff and with no new search, 55 formation energies moved by 0.13 eV, and 39 levels by 0.12 (root mean squares; both about 9% of that gap). Those of charged added O, of two holes and of two trapped electrons moved by up to 0.5. At the same structures, 16 r²SCAN levels differed in VASP by 0.04 eV, and 47 formation energies by 0.08 (root mean squares; 3 and 6% of that gap). From each method's conduction edge, 27 two-electron levels of added O, and of N, F or Cl in an O's place, lay on average 0.60 eV higher in r²SCAN than in the RPA with G₀W₀'s edge, and 0.42 higher in HSE06 (20 and 14% of G₀W₀'s gap). DD-PBE0's and HISS's differed from the RPA's by 2 and 4% of it (root mean squares). No energy or level of this defect in an amorphous film was compared with a measurement, so those and their trends with composition are unchecked. We found no sound measured energy of a peroxide of In, Ga or Zn. In crystals, the enthalpies of making Li₂O₂, SrO₂ and BaO₂ from their metals' oxides and O₂ were compared with measured ones, at 298 K and with r²SCAN's harmonic modes. HSE06's were too high by 0.29 eV for each added O (a root mean square; 49% of their size), which misses our bar of 0.2 eV, DD-PBE0's by 49%, HISS's by 41% and r²SCAN's by 27%. HSE06's changes between metals were off by 17% of the measured changes, within our bar of 50%. HSE06's gap of amorphous InGaZnO₄ is 21% under measured ones, and DD-PBE0's and HISS's are 8 to 9% over."], "members": [{"member": "cell 1, site 124", "note": "Its own metals are InGa2.", "r²SCAN": 0.49}, {"member": "cell 1, site 140", "note": "Its own metals are InGa2.", "r²SCAN": 0.34}, {"member": "cell 2, site 133", "note": "Its own metals are Ga2.", "r²SCAN": 0.2}, {"member": "cell 2, site 170", "note": "Its own metals are In2Ga2.", "r²SCAN": 0.21}, {"member": "cell 3, site 111", "note": "Its own metals are In3Ga.", "r²SCAN": -0.3}, {"member": "cell 3, site 149", "note": "Its own metals are In3Ga.", "r²SCAN": -0.3}, {"member": "cell 4, site 131", "note": "Its own metals are In2.", "r²SCAN": 0.32}, {"member": "cell 4, site 163", "note": "Its own metals are In2Ga2."}, {"member": "cell 5, site 122", "note": "Its own metals are InGa2.", "r²SCAN": 0.45}, {"member": "cell 5, site 125", "note": "Its own metals are In2Ga. Its defect led to a lower form of the cell.", "r²SCAN": 0.01}, {"member": "cell 6, site 76", "note": "Its own metals are InGa2.", "r²SCAN": 0.47}, {"member": "cell 6, site 79", "note": "Its own metals are In2Ga.", "r²SCAN": 0.34}, {"member": "cell 7, site 116", "note": "Its own metals are InGa2.", "r²SCAN": 0.16}, {"member": "cell 7, site 87", "note": "Its own metals are In2Ga.", "r²SCAN": -0.16}, {"member": "cell 8, site 169", "note": "Its own metals are InGa2.", "r²SCAN": 0.12}, {"member": "cell 8, site 73", "note": "Its own metals are InGa2.", "r²SCAN": 0.12}], "agreement": {"margin": 0.05, "all methods": {"on_each_member's_sign": {"agree": 8, "disagree": 2, "too_close_to_tell": 5}, "on_each_pair's_order": {"agree": 68, "disagree": 14, "too_close_to_tell": 23}}}}, {"quantity": "the formation energy at charge −2, in eV", "methods_and_checks": ["Plane-wave PAW DFT in our DFT code, in periodic amorphous cells of about 72 metal atoms that a learned potential quenched and r²SCAN relaxed. r²SCAN found the structures, and the hybrids are single points there. DD-PBE0 has 1/ε∞ of exact exchange, and HISS is a double range-separated hybrid. Each site is an O that was chosen at random, apart from its cell's others. \"HSE06, relaxed\" is no single point, but has each structure converged again in HSE06. At each charge DFT relaxed starting structures about the site. Where a first round of those gave a form of the wanted sort, with an even number of electrons, a learned potential proposed more. The lowest form of that sort was taken, which needn't be the lowest in the cell. Where hops were searched, it then settled, step by step, into any lower minimum that it reaches with its charge kept, either over less than 0.2 eV or, if that minimum is no hop away, by a way no higher than its lowest hop. The film wasn't annealed about it. At −2 the added O is an oxide ion like the rest, and is taken to be the one that is left over when all O are matched to the perfect film's sites by the least movement. At 0 two O are bonded, as a peroxide. The first starts lay within about 3.5 Å of the chosen O, and were followed wherever they relaxed to. The charge −1, which has one hole within 4.2 Å of the added O, was searched from their forms. A single hole counts as trapped if two atoms have at least 0.45 of its spin in r²SCAN, by Hirshfeld's moments. r²SCAN tends to spread a hole, and to distort the film too little about it. It may find none where a hybrid would, and the hybrids' single points may bind one too weakly. That, or a missed form, would make the correlation energy U too low. So a hole was also relaxed in HSE06 directly, with the metals pushed back from one O near the defect, and the spin set there. It began from r²SCAN's lowest minimum, or from the form with no hole, and r²SCAN's starts may include its result. In \"HSE06, relaxed\", levels and comparisons between sites take the lower of the two forms, unless that hole went over 4.2 Å away. Where it's over 0.1 eV the lower, those comparisons leave out the other methods' values that involve this charge, as a film's means always do. They leave out those values in every method where HSE06's hole didn't stay at the defect, and r²SCAN's lies over 0.2 eV above one that spread or went elsewhere. A formation energy has the Fermi level at the same method's conduction edge, counts O from ½O₂ at rest, and has Kumagai and Oba's correction for a charge's images. A level (q/q′) is the Fermi level at which those charges' lowest forms tie. Unless they say otherwise, levels are counted from the same method's conduction edge in the perfect cell, with its atoms at rest, so a positive one is in the band. The valence edge is that cell's highest filled level, and a level under it means that the holes would rather be in the band. Two charges' forms may lie at different places, and what is calculated from both then includes the energy of that move. A site that has no such form, as one that traps nothing, has no value. At 30 sites of ten such defects in three compositions, r²SCAN's search was repeated with up to twice the starts and other random shakes. Of their 55 forms, 51 kept their energy within 0.05 eV. The other four differed by 0.3 to 0.5 eV (20 to 35% of r²SCAN's mean gap), two each way, so a search can miss a lower form. In cells four times as large, relaxed again in r²SCAN at the lower cutoff and with no new search, 55 formation energies moved by 0.13 eV, and 39 levels by 0.12 (root mean squares; both about 9% of that gap). Those of charged added O, of two holes and of two trapped electrons moved by up to 0.5. At the same structures, 16 r²SCAN levels differed in VASP by 0.04 eV, and 47 formation energies by 0.08 (root mean squares; 3 and 6% of that gap). From each method's conduction edge, 27 two-electron levels of added O, and of N, F or Cl in an O's place, lay on average 0.60 eV higher in r²SCAN than in the RPA with G₀W₀'s edge, and 0.42 higher in HSE06 (20 and 14% of G₀W₀'s gap). DD-PBE0's and HISS's differed from the RPA's by 2 and 4% of it (root mean squares). No energy or level of this defect in an amorphous film was compared with a measurement, so those and their trends with composition are unchecked. We found no sound measured energy of a peroxide of In, Ga or Zn. In crystals, the enthalpies of making Li₂O₂, SrO₂ and BaO₂ from their metals' oxides and O₂ were compared with measured ones, at 298 K and with r²SCAN's harmonic modes. HSE06's were too high by 0.29 eV for each added O (a root mean square; 49% of their size), which misses our bar of 0.2 eV, DD-PBE0's by 49%, HISS's by 41% and r²SCAN's by 27%. HSE06's changes between metals were off by 17% of the measured changes, within our bar of 50%. HSE06's gap of amorphous InGaZnO₄ is 21% under measured ones, and DD-PBE0's and HISS's are 8 to 9% over."], "members": [{"member": "cell 1, site 124", "note": "Its own metals are InGa2.", "r²SCAN": -0.31}, {"member": "cell 1, site 140", "note": "Its own metals are InGa2.", "r²SCAN": -0.56}, {"member": "cell 2, site 133", "note": "Its own metals are InGa2.", "r²SCAN": -0.69}, {"member": "cell 2, site 170", "note": "Its own metals are In2Ga2.", "r²SCAN": -1.2}, {"member": "cell 3, site 111", "note": "Its own metals are In3Ga.", "r²SCAN": -1.36}, {"member": "cell 3, site 149", "note": "Its own metals are In3Ga.", "r²SCAN": -1.37}, {"member": "cell 4, site 131", "note": "Its own metals are In2Ga2.", "r²SCAN": -0.31}, {"member": "cell 4, site 163", "note": "Its own metals are In2Ga2.", "r²SCAN": -0.83}, {"member": "cell 5, site 122", "note": "Its own metals are In2Ga2.", "r²SCAN": -0.3}, {"member": "cell 5, site 125", "note": "Its own metals are In2Ga. Its defect led to a lower form of the cell.", "r²SCAN": -0.9}, {"member": "cell 6, site 76", "note": "Its own metals are InGa2.", "r²SCAN": -0.14}, {"member": "cell 6, site 79", "note": "Its own metals are In2Ga. A form of it settled lower while its hops were searched.", "r²SCAN": -0.94}, {"member": "cell 7, site 116", "note": "Its own metals are In2Ga2. A form of it settled lower while its hops were searched.", "r²SCAN": -1.27}, {"member": "cell 7, site 87", "note": "Its own metals are In3Ga.", "r²SCAN": -0.95}, {"member": "cell 8, site 169", "note": "Its own metals are In2Ga2. A form of it settled lower while its hops were searched.", "r²SCAN": -1.1}, {"member": "cell 8, site 73", "note": "Its own metals are In2Ga2.", "r²SCAN": -1.11}]}]}